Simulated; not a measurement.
{"formula": "Sb2TeSe2", "space_group": "R3m", "property": "relaxed structure and formation energy", "method": {"name": "r²SCAN+rVV10", "program": "dft", "known_error": "On layered crystals in our tests, it missed measured formation enthalpies by 0.08 eV per atom and volumes by 1.9% on average. Its competing phases and elements may have used one too. Put on one zero, their energies agreed within 0.13 meV per atom in nine of ten, but about one magnetic run in fifty ended in another state."}, "notes": ["A learned potential took the relaxation's first steps, and DFT finished it. No distortion of lower symmetry was looked for, except any that an order of spins or orbitals brings, so the crystal may be unstable against one.", "The values with spin–orbit coupling rest on a further run, with no atom moved. All the others leave it out.", "The hull is built from a list of measured and predicted phases of these elements, in the same method. Most of those were relaxed by a learned potential and then loosely by DFT, which in a few left the potential's cell as it was.", "A label such as Sb1 counts that element's sites, in the structure's order.", "The formation energy is relative to rhombohedral Sb, trigonal Te and trigonal Se.", "Its two gaps alone don't show whether spin–orbit coupling has inverted the bands.", "Without spin–orbit coupling, a narrow gap in r²SCAN+rVV10 of a compound of Sb, Te, Hg or Tl can be too wide as well as too narrow.", "With spin–orbit coupling a gap in r²SCAN+rVV10 is usually too narrow, unless the bands are inverted, so it needn't be nearer the real one than the gap without."], "caution": "Some of these results are doubtful; see the notes after them.", "values": {"formation_energy_eV_per_atom": -0.233, "energy_above_hull_meV_per_atom": 9, "cohesive_energy_eV_per_atom": 2.93, "band_gap_eV": 0.55, "gap_is_direct": true, "least_direct_gap_eV": 0.55, "density_g_per_cm3": 6.05, "volume_Å3_per_atom": 29.03, "magnetic_order": "none", "formation_energy_with_spin_orbit_eV_per_atom": -0.224, "band_gap_with_spin_orbit_eV": 0.22, "least_direct_gap_with_spin_orbit_eV": 0.22, "dimensions_of_bonding": 2, "is_polar": true, "nearest_neighbours_Å": {"Sb–Se": 2.81, "Sb–Te": 2.96}, "neighbours": {"Sb1": "3 Te at 2.96 Å and 3 Se at 3.02 Å [SbTe₃Se₃ octahedron, angles 86 to 93°]", "Sb2": "6 Se (3 at 2.81 and 3 at 2.99 Å) [SbSe₆ octahedron, angles 87 to 94°]", "Te": "3 Sb at 2.96 Å", "Se1": "6 Sb (3 at 2.99 and 3 at 3.02 Å)", "Se2": "3 Sb at 2.81 Å"}, "lowest_mixture_of_other_formulas": [{"formula": "Sb2Se3", "space_group": "Pnma", "share_of_atoms": 0.5, "formation_energy_eV_per_atom": -0.289, "structure_is_from": "the Materials Project"}, {"formula": "Sb2Te2Se", "space_group": "R-3m", "share_of_atoms": 0.5, "formation_energy_eV_per_atom": -0.194, "structure_is_from": "the Materials Project"}], "energy_above_that_mixture_meV_per_atom": 9}, "measured": ["Measured: volume 28.79 Å³/atom (diffraction)."], "structure": {"cell": {"a": 4.116, "c": 29.679}, "sites": [["Sb", "3a", 0, 0, 0], ["Sb", "3a", 0, 0, 0.2097], ["Te", "3a", 0, 0, 0.3928], ["Se", "3a", 0, 0, 0.6041], ["Se", "3a", 0, 0, 0.8258]], "relaxed_in": "r²SCAN+rVV10", "before_relaxation": {"source": "a calculated one from the Materials Project", "space_group": "R3m", "cell": {"a": 4.134, "c": 30.285}, "sites": [["Sb", "3a", 0, 0, 0], ["Sb", "3a", 0, 0, 0.212], ["Te", "3a", 0, 0, 0.3917], ["Se", "3a", 0, 0, 0.6054], ["Se", "3a", 0, 0, 0.8292]]}}, "notes_on_the_results": {"notes": ["With a gap as narrow as this crystal's, r²SCAN+rVV10 can put the wrong valley lowest, as it does in Ge.", "Through its 3 Te and 3 Se, Sb1 shares edges with 9 Sb, and corners with 3 Sb (Sb–Se–Sb 179°). Through its 6 Se, Sb2 shares edges with 9 Sb, and corners with 3 Sb (Sb–Se–Sb 179°).", "The strongest bonds, judged by their lengths, form layers, and the shortest contact between those is Te–Se at 3.79 Å.", "Learned potentials relaxed some other structures of this formula and put them higher, and DFT didn't calculate them, so one may still be lower. The nearest is in space group R-3m, and is estimated to lie about 40 meV per atom higher.", "The relaxed crystal is itself among the listed phases, one from the Materials Project, and the Materials Project or the COD lists a sample in its space group.", "No moments survive from a start with parallel spins.", "The band gap is direct, at a point near k = (0.02, 0.01, 0). Here k is in the reciprocal axes of the conventional cell."]}, "run_times": {"relaxation_and_ground_state": ["r²SCAN+rVV10 single point, 2 runs (5 atoms, 100 k-points): 5 s and 15 s (spin-polarised) on 4 vCPUs (Intel Xeon).", "r²SCAN+rVV10 relaxation, 2 runs (5 atoms): 18 s (121 k-points, 8 steps) and 21 s (338 k-points, 5 steps) on 4 vCPUs.", "r²SCAN+rVV10 single point with band energies, 4 runs (5 atoms, 200 k-points): from 6 s (bands at 29 k-points) to 34 s (bands at 104 k-points) on 4 vCPUs, summing to 59 s.", "r²SCAN+rVV10+SOC single point with band energies, 2 runs (5 atoms, 100 k-points): 12 s (bands at 8 k-points) and 36 s (with a search for the band edges over many further k-points) on 4 vCPUs.", "Together these used 11 vCPU-minutes."]}}